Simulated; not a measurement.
{"formula": "La3Ni3In8", "space_group": "C2/m", "property": "electric field gradients and quadrupole couplings", "method": {"name": "r²SCAN", "program": "our DFT code", "known_error": "In our tests on 74 crystals, 83 quadrupole couplings of various elements lay typically 10% from the measured ones, and within 25% four times in five, though small ones can be far off."}, "notes": ["The gradients are for atoms at rest. Vzz is the tensor's principal value of largest size. A coupling is the size of eQVzz/h, for the isotope's tabulated quadrupole moment Q (Stone, IAEA, INDC(NDS)-0833, 2021). A site's number counts its element's sites in the structure's order.", "Spin–orbit coupling is left out, which can move the gradients at and beside In. In our tests it moved some heavy elements' by next to nothing, and Bi's in Bi₂Se₃ by over half."], "caution": "Some of these results are doubtful; see the notes after them.", "values": {"sites": {"La1": {"Vzz_1e21_V_per_m2": -9.93, "asymmetry": 0.92, "isotope": "139La", "quadrupole_coupling_size_MHz": 49.5, "highest_NQR_line_MHz": 9.64}, "La2": {"Vzz_1e21_V_per_m2": -1.73, "asymmetry": 0.72, "isotope": "139La", "quadrupole_coupling_size_MHz": 8.63, "highest_NQR_line_MHz": 1.75}, "Ni1": {"Vzz_1e21_V_per_m2": 0.8, "asymmetry": 0.68, "isotope": "61Ni", "quadrupole_coupling_size_MHz": 3.14, "highest_NQR_line_MHz": 1.69}, "Ni2": {"Vzz_1e21_V_per_m2": -1.69, "asymmetry": 0.24, "isotope": "61Ni", "quadrupole_coupling_size_MHz": 6.6, "highest_NQR_line_MHz": 3.33}, "In1": {"Vzz_1e21_V_per_m2": -9.4, "asymmetry": 0.27, "Vzz_axis": "at 25° to its shortest bond (to Ni)", "isotope": "115In", "quadrupole_coupling_size_MHz": 175, "highest_NQR_line_MHz": 29.1}, "In2": {"Vzz_1e21_V_per_m2": -8.2, "asymmetry": 0.9, "Vzz_axis": "along b", "isotope": "115In", "quadrupole_coupling_size_MHz": 153, "highest_NQR_line_MHz": 23.8}, "In3": {"Vzz_1e21_V_per_m2": 7.02, "asymmetry": 0.67, "Vzz_axis": "at 86° to its shortest bond (to Ni)", "isotope": "115In", "quadrupole_coupling_size_MHz": 131, "highest_NQR_line_MHz": 21.0}, "In4": {"Vzz_1e21_V_per_m2": -7.83, "asymmetry": 0.16, "Vzz_axis": "towards a neighbouring Ni", "isotope": "115In", "quadrupole_coupling_size_MHz": 146, "highest_NQR_line_MHz": 24.3}}}, "structure": {"cell": {"a": 17.195, "b": 4.813, "c": 9.185, "beta": 122.53}, "sites": [["La", "2a", 0, 0, 0], ["La", "4i", 0.2829, 0, 0.2766], ["Ni", "2c", 0, 0, 0.5], ["Ni", "4i", 0.3421, 0, 0.6768], ["In", "4i", 0.1327, 0, 0.8305], ["In", "4i", 0.1531, 0, 0.4367], ["In", "4i", 0.3528, 0, 0.9645], ["In", "4i", 0.4877, 0, 0.6557]], "relaxed_in": "r²SCAN", "starting_structure": "a calculated one from the Alexandria database"}, "ground_state": {"method": "r²SCAN", "program": "our DFT code", "energy_above_hull_meV_per_atom": 75, "magnetic_order": "none"}, "notes_on_the_results": {"notes": ["By Löwdin's projections, In1's p orbital along the axis of Vzz holds 0.79 electrons, and the two across it 0.66 each on average; In2's p orbital along the axis of Vzz holds 0.78 electrons, and the two across it 0.73 each on average; In4's p orbital along the axis of Vzz holds 0.78 electrons, and the two across it 0.69 each on average. These counts move charge from anions to cations, so they compare only between sites with like neighbours, and to about 0.03 electron. In our tests an imbalance of under 0.2 electron followed the gradient poorly.", "The gradient at Ni1 and Ni2 is less sure than the known error says. In our repeats of gradients over 0.3 × 10²¹ V/m² that passed our other checks, our DFT code's and VASP's sizes differed by over a quarter at 17 of 48 sites of Ni and 12 of 44 of Ir, against 4% of all others.", "At La1, La2, Ni1 and Ni2, a coarser mesh of k-points may change the gradient by up to a quarter, or by 0.04 × 10²¹ V/m² where it is small.", "Where the asymmetry is near 1, Vzz's sign and axis say little."]}, "run_times": {"this_property": ["Our DFT code, r²SCAN single point with electric field gradients, 2 runs (14 atoms): 17 s (300 k-points) and 30 s (675 k-points) on 16 vCPUs (AMD EPYC).", "Our DFT code, r²SCAN single point (14 atoms, 300 k-points): 23 s on 16 vCPUs (AMD EPYC).", "Together these used 19 vCPU-minutes."]}}